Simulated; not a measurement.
{"formula": "Na2PdS2", "space_group": "Cmc2_1", "property": "piezoelectric response", "method": {"name": "r²SCAN, from the Berry phases and stresses of strained cells, the Born charges and the vibrations at Γ, at 0 K", "program": "dft", "known_error": "In our tests of r²SCAN on three crystals like wurtzite, d₃₃ was 2 to 20% from the measured one, and a soft crystal's coefficients, or those whose electrons' and atoms' parts largely cancel, can be much further off."}, "notes": ["The coefficients are the independent ones of one domain, in Voigt's notation, with x along a and y in the plane of a and b. e is for a held strain, and d for a free crystal. Both change sign in the inverted crystal.", "The remaining notes are on the crystal's structure and ground state.", "The gap in r²SCAN is typically 20 to 30% too narrow, by our tests."], "structure": {"cell": {"a": 3.552, "b": 10.323, "c": 10.87}, "sites": [["Na", "4a", 0, 0.068, 0], ["Na", "4a", 0, 0.3268, 0.2103], ["Pd", "4a", 0, 0.366, 0.8742], ["S", "4a", 0, 0.046, 0.2574], ["S", "4a", 0, 0.2202, 0.4932]], "relaxed_in": "r²SCAN", "starting_structure": "a calculated one from the Materials Project"}, "values": {"largest_longitudinal_e_C_per_m2": 0.09, "largest_longitudinal_d_pC_per_N": 5.1, "largest_shear_d_pC_per_N": 11.5, "size_of_hydrostatic_d_pC_per_N": 0.1, "largest_longitudinal_g_mV_m_per_N": 45.7, "largest_thickness_coupling_k2_percent": 0.1, "largest_shear_thickness_coupling_k2_percent": 1.1, "largest_clamped_film_e31f_C_per_m2": 0.14, "largest_harvesting_figure_GPa": 0.16, "e_C_per_m2": {"e15": -0.12, "e24": -0.09, "e31": 0.04, "e32": 0.06, "e33": -0.06}, "d_pC_per_N": {"d15": -11.5, "d24": -4.0, "d31": 0.3, "d32": 2.9, "d33": -3.1}, "elastic_constants_GPa": {"C11": 127, "C12": 26.5, "C13": 25.1, "C22": 56.0, "C23": 34.6, "C33": 52.8, "C44": 22.7, "C55": 10.5, "C66": 17.7}}, "ground_state": {"method": "r²SCAN", "program": "dft", "energy_above_hull_meV_per_atom": 0, "magnetic_order": "none"}, "notes_on_the_results": {"notes": ["The longitudinal e is largest in size along (x, y, z) = (0.73, 0.00, 0.68), at −0.09 C/m². Of that, +0.02 comes from the electrons with the atoms held, and −0.11 from the atoms' shifts, to which the vibration at 127 cm⁻¹ (84% Na and 11% Pd, by kinetic energy) gives −0.18.", "A plate's most nearly longitudinal thickness vibration has a coupling k² of up to 0.1%, with the plate's normal along (x, y, z) = (0.47, 0.00, 0.88). Along it, the static permittivity with the cell held is 11.3, and the stiffness against stretching is 54 GPa. A shear thickness vibration's k² is up to 1.1%, with the normal along a. Its motion is along (x, y, z) = (0.00, 0.00, 1.00), with an e of 0.12 C/m² in size and a stiffness at zero field of 10.5 GPa. The static permittivity along that normal is 14.7.", "In a film that its substrate holds in the plane, the transverse coefficient e₃₁,f, which is the charge on its faces for a stretch in the plane, is up to 0.14 C/m² in size, with the film's normal along (x, y, z) = (0.84, 0.00, 0.54). With that normal, e₃₁,f is +0.14 C/m² for a stretch along (x, y, z) = (−0.54, 0.00, 0.84), against +0.11 for one across that. Of the +0.14, −0.03 comes from the electrons with the atoms held, and +0.17 from the atoms' shifts, to which the vibration at 127 cm⁻¹ (84% Na and 11% Pd, by kinetic energy) gives +0.31. The harvesting figure e₃₁,f²/ε is up to 0.16 GPa, with the normal along (x, y, z) = (0.80, 0.00, 0.59), where the film's relative permittivity is 13.2.", "In size, the largest longitudinal d is 5.1 pC/N, along (x, y, z) = (0.73, 0.00, 0.68). The largest voltage coefficient g of a plate with electrodes on its faces, which is d over the free crystal's permittivity, both along its normal, is 45.7 mV m/N, along (x, y, z) = (0.65, 0.00, 0.76). The largest shear coefficient of any cut is 11.5 pC/N in size, with the field along a, and the shear in a plane that contains the field. The hydrostatic coefficient, which is the polarisation that an equal pressure on all sides gives, is 0.1 pC/N in size. For a field along the polar axis, in whichever sense gives the larger result, the least of the three principal strain coefficients is −2.9 pC/N.", "The remaining notes are on the crystal's structure and ground state.", "An estimate puts this formula's other structure higher. It rests on a stored DFT result in the DFT code's r²SCAN+rVV10, shifted by a fit to the scale of the DFT code's r²SCAN. Only the shift depends on a structure that a learned potential relaxed."]}, "run_times": {"this_property": ["r²SCAN DFPT Γ-point phonons, permittivity and Born charges with their ground state (10 atoms, 80 k-points, further k-points of its own for the field's response): 45 s on 16 vCPUs (AMD EPYC).", "r²SCAN single point with Berry-phase polarisation, 4 runs (10 atoms, 300 k-points): 20 to 28 s each on 4 vCPUs (AMD EPYC), summing to 1.7 min.", "r²SCAN single point with Berry-phase polarisation, 3 runs (10 atoms, 300 k-points): 12 to 13 s each on 16 vCPUs (AMD EPYC), summing to 38 s.", "Together these used 29 vCPU-minutes."]}}